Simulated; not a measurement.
{"material": "amorphous Ta₆₉Si₂₃Al₈ oxide", "nominal_atomic_percent": {"Al": 2.42, "O": 69.74, "Si": 6.96, "Ta": 20.88}, "how_its_cells_were_made": "The learned potential PET-MAD-S 1.6 cooled 6 melts of about 101 atoms (starting temperature 4200 to 4500 K) at 93 to 98 K/ps, with its pressure corrected to DFT's, to 45% of their starting temperature, and then to 300 K in a few ps. VASP, in r²SCAN+rVV10 without spin, then relaxed each glass's atoms and volume at 0 K. Springs kept the hot anions from pairing. So fast a quench leaves more disorder than a real glass has, and the composition may really crystallise or unmix.", "cell": "Number 1 of 6. One cell's values scatter about the glass's.", "atoms_in_the_cell": {"Al": 3, "O": 71, "Si": 7, "Ta": 21}, "structure": {"method": "A learned potential's quench, last relaxed in r²SCAN+rVV10 by our DFT code.", "cubic_cell_side_angstrom": 11.378, "positions_angstrom": {"Al": [[10.75, 5.03, 2.41], [6.81, 1.81, 11.13], [3.55, 5.94, 3.77]], "O": [[3.36, 8.69, 9.9], [11.04, 8.68, 4.28], [7.28, 3.21, 0.69], [1.45, 0.21, 0.74], [4.82, 3.96, 0.31], [4.41, 2.5, 5.09], [6.49, 5.74, 6.46], [1.18, 7.38, 8.95], [9.24, 7.64, 1.83], [5.62, 0.95, 7.21], [6.29, 5.84, 1.79], [5.48, 8.94, 11.32], [0.02, 5.02, 9.4], [6.87, 4.13, 4.18], [9.86, 7.29, 9.75], [10.11, 10.67, 6.02], [10.14, 8.14, 7.04], [3.21, 0.37, 9.95], [5.44, 2.11, 10.02], [2.08, 6.75, 11.36], [11.08, 5.67, 0.8], [3.93, 4.71, 6.88], [1.03, 1.82, 9.49], [3.19, 1.9, 7.74], [7.99, 8.1, 8.05], [8.47, 9.71, 9.99], [3.68, 7.25, 7.54], [8.33, 10.85, 7.78], [9.18, 10.26, 0.93], [5.11, 6.22, 4.41], [9.14, 4.38, 2.49], [4.65, 0.08, 4.75], [5.76, 2.22, 2.68], [10.2, 3.28, 6.64], [2.78, 2.44, 2.87], [8.46, 1.63, 2.61], [2.38, 9.28, 1.21], [8.59, 8.91, 4.78], [5.81, 7.38, 8.93], [0.52, 5.86, 6.32], [7.59, 7.72, 11.2], [11.23, 8.34, 0.04], [1.51, 8.59, 6.38], [5.87, 10.44, 9.24], [1.33, 10.76, 3.25], [3.09, 3.48, 9.84], [4.73, 6.53, 0.01], [3.61, 10.24, 7.62], [8.16, 1.46, 10.06], [2.25, 7.11, 4.11], [1.31, 10.1, 8.95], [7.16, 9.16, 2.29], [1.59, 2.56, 5.16], [6.71, 9.79, 6.21], [9.71, 10.77, 3.14], [10.23, 1.08, 8.05], [4.51, 8.05, 2.05], [2.7, 4.54, 4.53], [5.31, 4.69, 9.14], [1.48, 3.66, 7.66], [7.98, 1.33, 5.78], [10.71, 6.28, 3.82], [0.56, 3.92, 2.95], [6.81, 0.38, 0.8], [3.69, 0.01, 2.17], [7.8, 6.5, 4.23], [7.0, 11.23, 3.83], [3.65, 5.34, 2.16], [10.9, 1.22, 4.76], [9.47, 5.72, 7.68], [10.73, 11.24, 10.39]], "Si": [[6.53, 5.59, 4.79], [1.79, 3.38, 3.74], [9.39, 7.24, 8.2], [4.85, 5.34, 1.12], [2.17, 2.7, 8.79], [2.24, 10.75, 1.88], [4.69, 3.55, 10.14]], "Ta": [[6.23, 7.81, 1.42], [6.32, 0.11, 5.62], [0.82, 7.38, 5.18], [9.26, 7.53, 3.68], [11.07, 10.75, 4.24], [7.63, 3.3, 2.51], [9.76, 1.44, 6.26], [3.45, 8.03, 0.25], [9.2, 0.15, 9.38], [4.48, 0.16, 8.52], [11.1, 4.69, 7.55], [7.89, 11.14, 2.19], [2.37, 8.58, 8.2], [5.09, 5.98, 7.74], [1.3, 0.09, 10.23], [4.31, 1.4, 3.35], [8.65, 9.4, 6.6], [6.64, 8.79, 9.75], [0.32, 6.55, 10.64], [3.11, 3.2, 6.15], [9.39, 8.64, 0.11]]}}, "density": {"method": "The volume that VASP's r²SCAN+rVV10 gave after the learned potential's quench.", "known_error": "It was 4% from the measured density (root mean square) in 45 oxide glasses and dense films.", "g_per_cm3": 5.88}, "thermal_conductivity": {"method": "Calculated by the harmonic theory of Allen and Feldman, in r²SCAN+rVV10 without spin, by our plane-wave PAW DFT code. That relaxed the cell's atoms again at its volume, to 0.003 eV/Å, and found its force constants by perturbation theory, at 500 eV and Γ. They were interpolated to 4×4×4 wavevectors, with the long-ranged forces of the Born charges. A mode's diffusivity sums its couplings to the others by the heat flux, and we gave that sum's delta function a Gaussian's standard deviation of 1.2 meV, which is four spacings of the lower half of the modes. The modes have Bose–Einstein statistics, and the structure is frozen at every temperature. Anharmonicity, the long free paths of sound waves, any electrons' heat and a film's interfaces are left out.", "known_error": "It usually reads low, and it failed its check on films. For about 55 bulk oxide glasses at room temperature, it gave a median 0.8 of the measured value, and 0.65 to 1.1 for eight in ten. About a quarter of those were measured as diffusivities, which we multiplied by our own heat capacities. For 19 oxide and nitride films the median was 0.8 too, but that range was 0.5 to 1.6, and it predicted the changes between one laboratory's films no better than assuming none. In–Zn and In–Ga–Zn oxides read 0.45 to 0.75, and no oxide of Hf or Zr could be checked. Other temperatures are nearly unchecked, and the cold values can be much lower still, as Si₃N₄'s was at 100 K.", "at_300_k_w_per_m_k": 0.586, "along_x_y_and_z_at_300_k_w_per_m_k": [0.574, 0.579, 0.605], "by_temperature_w_per_m_k": {"100 K": 0.313, "150 K": 0.416, "200 K": 0.489, "250 K": 0.544, "300 K": 0.586, "400 K": 0.645, "500 K": 0.681, "600 K": 0.704}}, "dielectric_response": {"method": "Perturbation theory in r²SCAN+rVV10 by our DFT code, on a shifted 2×2×2 mesh, with the ions' part from the harmonic modes at Γ. One soft mode can dominate that part in a cell.", "known_error": "These weren't themselves checked against measurements. In 356 oxide cells both constants were a median 2% above those of a method in VASP, whose static constant erred by about 25% against measured oxides. That one was 1.6 to 1.8 times too high for five of nine films with much La or Zr, and only 0.4 to 0.6 of the four highest measured constants, those of Nb₂O₅, SrTa₂O₆, LaLuO₃ and a bismuth borate.", "electronic_dielectric_constant": 3.5, "static_dielectric_constant": 11.5, "mean_born_charges_e": {"Al": 3.35, "O": -2.18, "Si": 3.6, "Ta": 5.7}}, "run_times": ["r²SCAN+rVV10 relaxation, perturbation theory with a field and Allen–Feldman sums in our DFT code (102 atoms): 616 s on 16 vCPUs (AMD EPYC)."]}